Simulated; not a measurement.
{"formula": "Sr2WO5", "space_group": "Pnma", "property": "large polarons", "method": {"name": "r²SCAN, by Fröhlich's model and Feynman's solution of it, from the band masses, the Born charges and the vibrations at Γ", "program": "dft", "known_error": "In our tests on six simple semiconductors and halides, the electrons' coupling lay within 20% of the value that follows from measurements in five (listed by Devreese, arXiv:cond-mat/0004497) and was half of it in CuCl (whose measured phonon we took from memory), and holes, edges of d or f bands and compounds of Pb, Bi or Po weren't tested."}, "notes": ["Spin–orbit coupling is left out. Where the edge is made of the p, d or f levels of W, it can change a mass severalfold, and the other values change with the mass.", "Masses are in electron masses, at the polar phonons' energy from each band edge, and α is the Fröhlich coupling. The model leaves out short-range forces, which can trap a carrier whatever its α.", "Here k is in the reciprocal vectors of the cell that is given.", "The remaining notes are on the crystal's structure and ground state.", "In a wide-gap oxide of Ti, V, Nb, Ta, Mo or W, the gap in r²SCAN is typically 0 to 15% below the measured edge of absorption, by our tests."], "caution": "Some of these results are doubtful; see the notes after them.", "structure": {"cell": {"a": 7.209, "b": 5.548, "c": 10.945}, "sites": [["Sr", "4c", 0.0211, 0.25, 0.2166], ["Sr", "4c", 0.3172, 0.25, 0.9149], ["W", "4c", 0.3124, 0.25, 0.5644], ["O", "4a", 0, 0, 0], ["O", "4c", 0.2271, 0.25, 0.3955], ["O", "4c", 0.4594, 0.25, 0.7042], ["O", "8d", 0.1604, 0.0021, 0.61]], "relaxed_in": "r²SCAN", "starting_structure": "a calculated one from the Materials Project"}, "values": {"electron_frohlich_coupling": null, "electron_polaron_binding_meV": null, "electron_polaron_mass_m_e": null, "hole_frohlich_coupling": null, "hole_polaron_binding_meV": null, "hole_polaron_mass_m_e": null, "mean_longitudinal_polar_phonon_meV": null}, "ground_state": {"method": "r²SCAN", "program": "dft", "energy_above_hull_meV_per_atom": 4, "magnetic_order": "none"}, "notes_on_the_results": {"notes": ["A vibration at Γ is imaginary, at 74i cm⁻¹, so the crystal would distort. That vibration's kinetic energy is 97% O.", "ε∞ is 4.09. What follows is for the undistorted crystal, and leaves out any vibration that stays imaginary with the long wave's own field. By the others, 1/ε∞ − 1/ε₀, as a mean over directions, is 0.226. The longitudinal polar modes that screen most lie between 23 and 98 meV. One mean stands for them only roughly. Of all this, only ε∞ counts as a value.", "Electrons, at Γ: the conductivity mass is 1.3, and α uses ⟨√m⟩² = 2.5. Summed over the polar modes, α is 5.86, and with a mean phonon of 53 meV the length √(ħ/2mω) is 5.4 Å. The polaron is bound by 348 meV, and its mass is 100. With the band's anisotropy, the coupling is taken to add to the polaron's mass as α = 9.30 would in a round band. By direction and band, the masses run from about 0.52 to 16 or more, so one mass stands for them only roughly. The polaron's binding and mass are unsure, since so strongly coupled a carrier may well trap itself and hop, which a large polaron's model doesn't describe. None of these numbers for the electrons counts as a value, since the crystal would distort, and since in r²SCAN another valley, or a flat stretch of the band, lies within 0.05 eV of their edge, and the model leaves that out.", "Holes, at the zone-boundary point k = (0.5, 0, 0.5): the conductivity mass is 2.2, and α uses ⟨√m⟩² = 2.8, over 2 bands. Summed over the polar modes, α is 6.26, and with a mean phonon of 54 meV the length √(ħ/2mω) is 5.0 Å. The polaron is bound by 381 meV, and its mass is 57. With the band's anisotropy, the coupling is taken to add to the polaron's mass as α = 7.73 would in a round band. The bands' mixing, which is left out, would make the polaron heavier. By direction and band, the masses run from about 1.2 to 19 or more, so one mass stands for them only roughly. The polaron's binding and mass are unsure, since so strongly coupled a carrier may well trap itself and hop, which a large polaron's model doesn't describe. Another valley, 0.06 eV further from the gap, is left out. None of these numbers for the holes counts as a value, since the crystal would distort."]}, "run_times": {"this_property": ["r²SCAN DFPT Γ-point phonons, permittivity and Born charges with their ground state (32 atoms, 24 k-points, 96-point k-mesh for the field's response in a reduced basis): 11 min on 16 vCPUs (AMD EPYC).", "r²SCAN single point with band energies, 6 runs (32 atoms, 24 k-points): from 7 s (bands at 11 k-points) to 17 s (bands at 56 k-points) on 16 vCPUs, summing to 70 s.", "r²SCAN single point with band energies (32 atoms, 24 k-points, bands at 8 k-points): 23 s on 4 vCPUs (AMD EPYC).", "Together these used 3.2 vCPU-hours."]}}